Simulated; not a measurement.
{"formula": "AgHg(BF4)F2", "space_group": "P1", "property": "effective masses", "method": {"name": "r²SCAN+rVV10 without spin–orbit coupling or phonons, as the bare bands' conductivity masses, averaged over each edge's carriers at 300 K", "program": "The DFT code and BoltzTraP2 26.3.1", "known_error": "We have no test on bands as narrow as its holes', whose masses depend strongly on the functional, and whose real carriers often hop as small polarons, while in our tests the electrons' masses of 12 semiconductors were 8% off HSE06's."}, "notes": ["A carrier's mass is the harmonic mean over directions.", "The distance to the next band is the least at one k-point, among the states within 0.1 eV of the edge.", "A density-of-states mass gives the effective density of states at 300 K, and can lie under the conductivity mass where a band isn't parabolic.", "Spin–orbit coupling on its heavy atoms can change the masses markedly.", "Values are capped at 50 mₑ. A heavier mass is only rough, and the interpolation's noise can make it far too light.", "Coordinates of k are in the reciprocal axes of the conventional cell.", "The remaining notes are on the crystal's structure and ground state.", "r²SCAN+rVV10 puts Cu's and Ag's filled d levels too high, so such a compound's gap is typically 1 to 2 eV too narrow, and can close."], "caution": "The crystal's structure or ground state is in some doubt; see the notes after the results.", "structure": {"cell": {"a": 5.223, "b": 6.384, "c": 4.529, "alpha": 85.68, "beta": 75.07, "gamma": 60.59}, "sites": [["Ag", "1a", 0, 0, 0], ["Hg", "1a", 0.8757, 0.5006, 0.3971], ["B", "1a", 0.5101, 0.0926, 0.6099], ["F", "1a", -0.0209, 0.6443, 0.0129], ["F", "1a", 0.3864, -0.0335, 0.5079], ["F", "1a", 0.4407, 0.3043, 0.4584], ["F", "1a", 0.3996, 0.1336, 0.9254], ["F", "1a", 0.7663, 0.3778, 0.7987], ["F", "1a", 0.8309, -0.0558, 0.5363]], "relaxed_in": "r²SCAN+rVV10", "starting_structure": "a calculated one from the Alexandria database"}, "values": {"electron_mass_mₑ": 0.78, "electron_masses_by_direction_mₑ": {"at 26° from [01−1]": 0.55, "at 13° from a": 0.95, "at 14° from [1−1−1]": 1.0}, "electron_density_of_states_mass_mₑ": 0.8, "effective_density_of_conduction_states_at_300_K_per_cm3": 1.8e+19, "conduction_bottom_at": "Γ", "distance_to_the_next_conduction_band_eV": 3.51, "hole_mass_mₑ": 37, "hole_masses_by_direction_mₑ": {"at 9° from c": 16, "at 2° from [110]": "over 50", "at 19° from [1−10]": "over 50"}, "hole_density_of_states_mass_mₑ": 26, "effective_density_of_valence_states_at_300_K_per_cm3": 3.4e+21, "valence_top_at": "zone-boundary point k = (0.5, 0, 0.5)", "distance_to_the_next_valence_band_eV": 0.13}, "ground_state": {"method": "r²SCAN+rVV10", "program": "dft", "energy_above_hull_meV_per_atom": 89, "magnetic_order": "none"}, "notes_on_the_results": {"notes": ["Holes, whose edge lies at the zone-boundary point k = (0.5, 0, 0.5): 16.2 mₑ at 9° from c, 75 at 2° from [110] and 140 at 19° from [1−10], with a harmonic mean of 36.5. Their density-of-states mass, with all bands and valleys, is 26.5 mₑ. At the edge's own wavevector, the next band lies 0.25 eV lower. Among the states within 0.1 eV of the edge, that vertical distance falls to about 0.13 eV.", "The remaining notes are on the crystal's structure and ground state.", "The crystal's relaxation moved far from the starting structure.", "The crystal's strongest bonds, judged by their lengths, formed chains before its relaxation, and now form a three-dimensional network."]}, "run_times": {"this_property": ["r²SCAN+rVV10 single point with band energies, 5 runs (9 atoms, 80 k-points): from 8 s (bands at 218 k-points) to 23 s (bands at 320 k-points) on 16 vCPUs (Intel Xeon), summing to 58 s.", "BoltzTraP2, band interpolation and Boltzmann transport (9 atoms, 4 bands, 646 irreducible k-points): 15 s on 4 vCPUs (Intel Xeon).", "Together these used 16 vCPU-minutes."]}}